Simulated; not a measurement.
{"material": "amorphous In₀.₈Y₀.₂O₁.₅ on GaN", "family": "amorphous insulators on GaN and silicon carbide", "design": {"channel": "GaN", "host": "In", "guest": "Y", "share": 0.2, "nitrogen": 0}, "what": "one periodic stack of amorphous In₀.₈Y₀.₂O₁.₅ and GaN(0001), with two interfaces", "formula": "Ga120In40Y10H18N120O84", "method": "Quenched from the melt with the learned potential PET-MAD, and partly relaxed in r²SCAN with the channel's inner planes held. The barriers use this stack's line-up, HSE06 edges for the channel, and dielectric-dependent PBE0 edges for the vibrating glass. The channel is two mirrored halves, whose backs are capped with hydrogen and face each other across a gap.", "check_against_measurements": {"summary": "Barriers for holes were compared with 18 photoemission values from three groups, mostly of simple oxides on GaN. A change of insulator within one group's values was 0.63 eV off, against 1.03 eV for predicting no change, but among the metal oxides alone it was hardly better than predicting no change. Barriers for electrons failed the same check (1.6 eV off, no better than no change), and oxynitrides, the interface's own dipole and the other properties are unchecked.", "properties": {"barrier for holes": {"bar": "missed, with an error in a change of 0.63 eV, where 0.5 was allowed and predicting no change gives 1.03", "least_change_taken_as_resolved": "0.65 eV"}}, "failed": {"barrier for electrons": "an error in a change of 1.63 eV, against a bar of 0.50 and 1.60 for predicting no change"}}, "known_limit": "Against 12 measured cases on GaN and SiC, ten of this method's conduction edges were within about 0.8 eV, as often high as low. MgO's was about 3 eV too low, and that of an oxide of Al and Ti 1.5 eV too high. So a change in the barrier for electrons between insulators was no better than predicting none.", "caveats": ["By our own rule, a cell is partly crystallised if its cations' strongest Bragg peak is over half a perfect crystal's. Glassy ones have 0.15 to 0.4 of it, and some lie between.", "The hybrid's gaps of these glasses can miss those of real films by about 2 eV either way. Silica's is 9.9 eV against a measured 8.9 (Afanas'ev and Stesmans, 2000), and MgO's barriers on GaN are 2.3 eV for holes and 0.1 for electrons, against a measured 1.2 and 2.8 (Supardan and colleagues, 2019)."], "quench_ps": 13.8, "partly_crystallised": false, "strongest_bragg_peak_of_the_cations": 0.255, "barriers_ev": {"electrons": -1.401, "holes": 1.331}, "r2scan_gap_at_one_k_point_ev": 1.303, "largest_force_left_ev_angstrom": 0.088, "structure_from_learned_potential": {"lattice_angstrom": [[9.567, 5.524, 0.0], [-9.567, 5.524, 0.0], [0.0, 0.0, 47.865]], "sites_fractional": [["Ga", 0.0027, 0.5056, 0.5866], ["Ga", 0.1704, 0.8372, 0.5853], ["Ga", 0.0014, 0.0049, 0.586], ["Ga", 0.1709, 0.3371, 0.5862], ["Ga", 0.3358, 0.6695, 0.5864], ["Ga", 0.3372, 0.1683, 0.5863], ["Ga", 0.5029, 0.502, 0.5876], ["Ga", 0.6684, 0.8356, 0.5866], ["Ga", 0.5029, 0.9974, 0.5865], ["Ga", 0.668, 0.3335, 0.5884], ["Ga", 0.8344, 0.6685, 0.5864], ["Ga", 0.8352, 0.1703, 0.5871], ["N", 0.1686, 0.6692, 0.5725], ["N", 0.3369, 0.0024, 0.5723], ["N", 0.1699, 0.1698, 0.5731], ["N", 0.3364, 0.5019, 0.5731], ["N", 0.5021, 0.8318, 0.5722], ["N", 0.5037, 0.3363, 0.5734], ["N", 0.6685, 0.6679, 0.573], ["N", 0.8351, 0.0039, 0.5728], ["N", 0.6695, 0.1694, 0.5732], ["N", 0.8335, 0.5009, 0.5735], ["N", 0.0007, 0.8366, 0.5731], ["N", 0.0037, 0.3378, 0.5735], ["Ga", 0.167, 0.6667, 0.5321], ["Ga", 0.3342, 0.0005, 0.5321], ["Ga", 0.1674, 0.1671, 0.5322], ["Ga", 0.3342, 0.5004, 0.5324], ["Ga", 0.5003, 0.8331, 0.5321], ["Ga", 0.501, 0.3341, 0.5327], ["Ga", 0.6666, 0.6667, 0.5324], ["Ga", 0.8332, 0.0005, 0.5323], ["Ga", 0.6671, 0.1673, 0.5327], ["Ga", 0.8328, 0.4996, 0.5326], ["Ga", 0.9999, 0.8336, 0.5323], ["Ga", 0.0003, 0.3338, 0.5325], ["N", 0.0, 0.5, 0.5185], ["N", 0.1667, 0.8333, 0.5185], ["N", 0.0, 0.0, 0.5185], ["N", 0.1667, 0.3333, 0.5185], ["N", 0.3333, 0.6667, 0.5185], ["N", 0.3333, 0.1667, 0.5185], ["N", 0.5, 0.5, 0.5185], ["N", 0.6667, 0.8333, 0.5185], ["N", 0.5, 0.0, 0.5185], ["N", 0.6667, 0.3333, 0.5185], ["N", 0.8333, 0.6667, 0.5185], ["N", 0.8333, 0.1667, 0.5185], ["Ga", 0.0, 0.5, 0.4777], ["Ga", 0.1667, 0.8333, 0.4777], ["Ga", 0.0, 0.0, 0.4777], ["Ga", 0.1667, 0.3333, 0.4777], ["Ga", 0.3333, 0.6667, 0.4777], ["Ga", 0.3333, 0.1667, 0.4777], ["Ga", 0.5, 0.5, 0.4777], ["Ga", 0.6667, 0.8333, 0.4777], ["Ga", 0.5, 0.0, 0.4777], ["Ga", 0.6667, 0.3333, 0.4777], ["Ga", 0.8333, 0.6667, 0.4777], ["Ga", 0.8333, 0.1667, 0.4777], ["N", 0.1667, 0.6667, 0.4643], ["N", 0.3333, 1.0, 0.4643], ["N", 0.1667, 0.1667, 0.4643], ["N", 0.3333, 0.5, 0.4643], ["N", 0.5, 0.8333, 0.4643], ["N", 0.5, 0.3333, 0.4643], ["N", 0.6667, 0.6667, 0.4643], ["N", 0.8333, 1.0, 0.4643], ["N", 0.6667, 0.1667, 0.4643], ["N", 0.8333, 0.5, 0.4643], ["N", 0.0, 0.8333, 0.4643], ["N", 1.0, 0.3333, 0.4643], ["Ga", 0.1667, 0.6667, 0.4234], ["Ga", 0.3333, 1.0, 0.4234], ["Ga", 0.1667, 0.1667, 0.4234], ["Ga", 0.3333, 0.5, 0.4234], ["Ga", 0.5, 0.8333, 0.4234], ["Ga", 0.5, 0.3333, 0.4234], ["Ga", 0.6667, 0.6667, 0.4234], ["Ga", 0.8333, 1.0, 0.4234], ["Ga", 0.6667, 0.1667, 0.4234], ["Ga", 0.8333, 0.5, 0.4234], ["Ga", 0.0, 0.8333, 0.4234], ["Ga", 1.0, 0.3333, 0.4234], ["N", 0.0, 0.5, 0.41], ["N", 0.1667, 0.8333, 0.41], ["N", 0.0, 0.0, 0.41], ["N", 0.1667, 0.3333, 0.41], ["N", 0.3333, 0.6667, 0.41], ["N", 0.3333, 0.1667, 0.41], ["N", 0.5, 0.5, 0.41], ["N", 0.6667, 0.8333, 0.41], ["N", 0.5, 0.0, 0.41], ["N", 0.6667, 0.3333, 0.41], ["N", 0.8333, 0.6667, 0.41], ["N", 0.8333, 0.1667, 0.41], ["Ga", 0.0, 0.5, 0.3691], ["Ga", 0.1667, 0.8333, 0.3691], ["Ga", 0.0, 0.0, 0.3691], ["Ga", 0.1667, 0.3333, 0.3691], ["Ga", 0.3333, 0.6667, 0.3691], ["Ga", 0.3333, 0.1667, 0.3691], ["Ga", 0.5, 0.5, 0.3691], ["Ga", 0.6667, 0.8333, 0.3691], ["Ga", 0.5, 0.0, 0.3691], ["Ga", 0.6667, 0.3333, 0.3691], ["Ga", 0.8333, 0.6667, 0.3691], ["Ga", 0.8333, 0.1667, 0.3691], ["N", 0.1667, 0.6667, 0.3558], ["N", 0.3333, 1.0, 0.3558], ["N", 0.1667, 0.1667, 0.3558], ["N", 0.3333, 0.5, 0.3558], ["N", 0.5, 0.8333, 0.3558], ["N", 0.5, 0.3333, 0.3558], ["N", 0.6667, 0.6667, 0.3558], ["N", 0.8333, 1.0, 0.3558], ["N", 0.6667, 0.1667, 0.3558], ["N", 0.8333, 0.5, 0.3558], ["N", 0.0, 0.8333, 0.3558], ["N", 1.0, 0.3333, 0.3558], ["H", 0.3333, 1.0, 0.3345], ["H", 0.1667, 0.1667, 0.3345], ["H", 0.3333, 0.5, 0.3345], ["H", 0.5, 0.8333, 0.3345], ["H", 0.6667, 0.6667, 0.3345], ["H", 0.6667, 0.1667, 0.3345], ["H", 0.8333, 0.5, 0.3345], ["H", 0.0, 0.8333, 0.3345], ["H", 1.0, 0.3333, 0.3345], ["Ga", 0.9992, 0.5007, 0.0003], ["Ga", 0.1649, 0.8333, 0.0011], ["Ga", 0.0022, 0.0019, 0.9996], ["Ga", 0.1667, 0.3333, 0.0003], ["Ga", 0.3369, 0.6637, 0.9997], ["Ga", 0.3328, 0.1665, 0.9998], ["Ga", 0.5014, 0.4982, 0.0021], ["Ga", 0.6681, 0.8327, 0.9976], ["Ga", 0.4981, 0.9971, 0.9997], ["Ga", 0.6684, 0.3332, 0.0012], ["Ga", 0.8313, 0.6655, 0.0001], ["Ga", 0.834, 0.1663, 0.9994], ["N", 0.1696, 0.6668, 0.0129], ["N", 0.3331, 0.0003, 0.0134], ["N", 0.1668, 0.1664, 0.0135], ["N", 0.3333, 0.4983, 0.0139], ["N", 0.5023, 0.8326, 0.0129], ["N", 0.5003, 0.3301, 0.0141], ["N", 0.6672, 0.6686, 0.0137], ["N", 0.8338, 0.9991, 0.0125], ["N", 0.666, 0.1642, 0.0131], ["N", 0.833, 0.5004, 0.0141], ["N", 0.9987, 0.834, 0.0134], ["N", 0.999, 0.3331, 0.0135], ["Ga", 0.1674, 0.6666, 0.0539], ["Ga", 0.3338, 0.0005, 0.0541], ["Ga", 0.1667, 0.1665, 0.0541], ["Ga", 0.3331, 0.4999, 0.0544], ["Ga", 0.5009, 0.8332, 0.0537], ["Ga", 0.4999, 0.3325, 0.0545], ["Ga", 0.6673, 0.6679, 0.0541], ["Ga", 0.8331, 0.9995, 0.0535], ["Ga", 0.6667, 0.1661, 0.0539], ["Ga", 0.8334, 0.5003, 0.0544], ["Ga", 0.9997, 0.8336, 0.0541], ["Ga", 0.9997, 0.3331, 0.054], ["N", 0.0, 0.5, 0.0676], ["N", 0.1667, 0.8333, 0.0676], ["N", 0.0, 0.0, 0.0676], ["N", 0.1667, 0.3333, 0.0676], ["N", 0.3333, 0.6667, 0.0676], ["N", 0.3333, 0.1667, 0.0676], ["N", 0.5, 0.5, 0.0676], ["N", 0.6667, 0.8333, 0.0676], ["N", 0.5, 0.0, 0.0676], ["N", 0.6667, 0.3333, 0.0676], ["N", 0.8333, 0.6667, 0.0676], ["N", 0.8333, 0.1667, 0.0676], ["Ga", 0.0, 0.5, 0.1085], ["Ga", 0.1667, 0.8333, 0.1085], ["Ga", 0.0, 0.0, 0.1085], ["Ga", 0.1667, 0.3333, 0.1085], ["Ga", 0.3333, 0.6667, 0.1085], ["Ga", 0.3333, 0.1667, 0.1085], ["Ga", 0.5, 0.5, 0.1085], ["Ga", 0.6667, 0.8333, 0.1085], ["Ga", 0.5, 0.0, 0.1085], ["Ga", 0.6667, 0.3333, 0.1085], ["Ga", 0.8333, 0.6667, 0.1085], ["Ga", 0.8333, 0.1667, 0.1085], ["N", 0.1667, 0.6667, 0.1219], ["N", 0.3333, 1.0, 0.1219], ["N", 0.1667, 0.1667, 0.1219], ["N", 0.3333, 0.5, 0.1219], ["N", 0.5, 0.8333, 0.1219], ["N", 0.5, 0.3333, 0.1219], ["N", 0.6667, 0.6667, 0.1219], ["N", 0.8333, 1.0, 0.1219], ["N", 0.6667, 0.1667, 0.1219], ["N", 0.8333, 0.5, 0.1219], ["N", 0.0, 0.8333, 0.1219], ["N", 1.0, 0.3333, 0.1219], ["Ga", 0.1667, 0.6667, 0.1628], ["Ga", 0.3333, 1.0, 0.1628], ["Ga", 0.1667, 0.1667, 0.1628], ["Ga", 0.3333, 0.5, 0.1628], ["Ga", 0.5, 0.8333, 0.1628], ["Ga", 0.5, 0.3333, 0.1628], ["Ga", 0.6667, 0.6667, 0.1628], ["Ga", 0.8333, 1.0, 0.1628], ["Ga", 0.6667, 0.1667, 0.1628], ["Ga", 0.8333, 0.5, 0.1628], ["Ga", 0.0, 0.8333, 0.1628], ["Ga", 1.0, 0.3333, 0.1628], ["N", 0.0, 0.5, 0.1762], ["N", 0.1667, 0.8333, 0.1762], ["N", 0.0, 0.0, 0.1762], ["N", 0.1667, 0.3333, 0.1762], ["N", 0.3333, 0.6667, 0.1762], ["N", 0.3333, 0.1667, 0.1762], ["N", 0.5, 0.5, 0.1762], ["N", 0.6667, 0.8333, 0.1762], ["N", 0.5, 0.0, 0.1762], ["N", 0.6667, 0.3333, 0.1762], ["N", 0.8333, 0.6667, 0.1762], ["N", 0.8333, 0.1667, 0.1762], ["Ga", 0.0, 0.5, 0.217], ["Ga", 0.1667, 0.8333, 0.217], ["Ga", 0.0, 0.0, 0.217], ["Ga", 0.1667, 0.3333, 0.217], ["Ga", 0.3333, 0.6667, 0.217], ["Ga", 0.3333, 0.1667, 0.217], ["Ga", 0.5, 0.5, 0.217], ["Ga", 0.6667, 0.8333, 0.217], ["Ga", 0.5, 0.0, 0.217], ["Ga", 0.6667, 0.3333, 0.217], ["Ga", 0.8333, 0.6667, 0.217], ["Ga", 0.8333, 0.1667, 0.217], ["N", 0.1667, 0.6667, 0.2304], ["N", 0.3333, 1.0, 0.2304], ["N", 0.1667, 0.1667, 0.2304], ["N", 0.3333, 0.5, 0.2304], ["N", 0.5, 0.8333, 0.2304], ["N", 0.5, 0.3333, 0.2304], ["N", 0.6667, 0.6667, 0.2304], ["N", 0.8333, 1.0, 0.2304], ["N", 0.6667, 0.1667, 0.2304], ["N", 0.8333, 0.5, 0.2304], ["N", 0.0, 0.8333, 0.2304], ["N", 1.0, 0.3333, 0.2304], ["H", 0.3333, 1.0, 0.2517], ["H", 0.1667, 0.1667, 0.2517], ["H", 0.3333, 0.5, 0.2517], ["H", 0.5, 0.8333, 0.2517], ["H", 0.6667, 0.6667, 0.2517], ["H", 0.6667, 0.1667, 0.2517], ["H", 0.8333, 0.5, 0.2517], ["H", 0.0, 0.8333, 0.2517], ["H", 1.0, 0.3333, 0.2517], ["Y", 0.512, 0.6368, 0.9344], ["In", 0.4495, 0.393, 0.7666], ["O", 0.8203, 0.0268, 0.8561], ["Y", 0.4928, 0.1311, 0.6476], ["O", 0.5261, 0.9888, 0.8548], ["O", 0.8568, 0.1792, 0.6255], ["In", 0.5034, 0.8446, 0.6895], ["In", 0.282, 0.0123, 0.7061], ["O", 0.4462, 0.2096, 0.8475], ["O", 0.9887, 0.4988, 0.9623], ["O", 0.7035, 0.0311, 0.9056], ["O", 0.0945, 0.8649, 0.7291], ["O", 0.692, 0.0205, 0.6789], ["Y", 0.1886, 0.7809, 0.761], ["In", 0.1165, 0.669, 0.8837], ["O", 0.8384, 0.665, 0.962], ["In", 0.0118, 0.352, 0.6473], ["Y", 0.7896, 0.6672, 0.8816], ["O", 0.1403, 0.932, 0.7876], ["O", 0.607, 0.7133, 0.893], ["O", 0.3359, 0.7745, 0.7945], ["In", 0.832, 0.5015, 0.9367], ["In", 0.0191, 0.3266, 0.7678], ["O", 0.2285, 0.1595, 0.7291], ["O", 0.1625, 0.8377, 0.9624], ["O", 0.0113, 0.6789, 0.6751], ["O", 0.1526, 0.5305, 0.9099], ["O", 0.6749, 0.8286, 0.9587], ["O", 0.9639, 0.6714, 0.9105], ["O", 0.6575, 0.4835, 0.7942], ["O", 0.1322, 0.4291, 0.8049], ["O", 0.0112, 0.0081, 0.9599], ["O", 0.7255, 0.1218, 0.7399], ["O", 0.1741, 0.5259, 0.673], ["In", 0.0272, 0.7953, 0.8222], ["O", 0.3441, 0.4361, 0.8471], ["In", 0.8299, 0.0072, 0.649], ["O", 0.507, 0.9862, 0.6236], ["O", 0.1605, 0.0103, 0.6729], ["O", 0.5055, 0.5134, 0.626], ["In", 0.2255, 0.4513, 0.88], ["O", 0.8469, 0.8426, 0.672], ["In", 0.9979, 0.8295, 0.9396], ["O", 0.1796, 0.3406, 0.6261], ["Y", 0.8884, 0.7429, 0.7092], ["O", 0.1657, 0.8376, 0.6236], ["O", 0.007, 0.1936, 0.6768], ["Y", 0.6473, 0.1505, 0.9343], ["In", 0.0749, 0.0186, 0.7555], ["O", 0.5338, 0.749, 0.8345], ["O", 0.5143, 0.1141, 0.7977], ["O", 0.8734, 0.3746, 0.6784], ["O", 0.7023, 0.5415, 0.6801], ["O", 0.0851, 0.0682, 0.8322], ["In", 0.3068, 0.0743, 0.8138], ["O", 0.818, 0.3307, 0.8472], ["O", 0.0017, 0.6356, 0.7939], ["In", 0.9907, 0.488, 0.8249], ["In", 0.5057, 0.3384, 0.9402], ["In", 0.8329, 0.9961, 0.9356], ["O", 0.4834, 0.1891, 0.6926], ["O", 0.0004, 0.3344, 0.7246], ["In", 0.0138, 0.8476, 0.6471], ["O", 0.8428, 0.3323, 0.9133], ["O", 0.6567, 0.5011, 0.9123], ["In", 0.1911, 0.2001, 0.9351], ["In", 0.5186, 0.9297, 0.8128], ["O", 0.211, 0.6359, 0.734], ["In", 0.8241, 0.195, 0.7011], ["In", 0.7144, 0.9329, 0.7505], ["In", 0.3478, 0.5191, 0.6503], ["O", 0.5986, 0.3386, 0.7463], ["O", 0.9044, 0.8855, 0.9062], ["In", 0.5219, 0.3888, 0.7009], ["O", 0.6662, 0.3267, 0.6274], ["In", 0.3297, 0.6092, 0.8179], ["O", 0.3452, 0.1712, 0.6247], ["In", 0.8525, 0.2173, 0.8773], ["In", 0.6261, 0.6319, 0.8175], ["In", 0.0204, 0.3614, 0.9379], ["In", 0.6175, 0.8785, 0.8716], ["In", 0.3817, 0.6074, 0.7444], ["O", 0.3467, 0.8836, 0.6781], ["O", 0.3227, 0.3503, 0.6788], ["O", 0.9118, 0.5788, 0.7316], ["O", 0.837, 0.6678, 0.6258], ["Y", 0.4686, 0.3709, 0.8774], ["O", 0.854, 0.3496, 0.7879], ["O", 0.2343, 0.3937, 0.7512], ["O", 0.513, 0.4969, 0.9644], ["O", 0.5065, 0.6719, 0.6754], ["Y", 0.0347, 0.0653, 0.8769], ["O", 0.5134, 0.2069, 0.9081], ["In", 0.1793, 0.2788, 0.8206], ["O", 0.3212, 0.6585, 0.6245], ["O", 0.5053, 0.5157, 0.7309], ["Y", 0.6439, 0.318, 0.8245], ["O", 0.1607, 0.3323, 0.9622], ["O", 0.5259, 0.8081, 0.7319], ["O", 0.2316, 0.122, 0.897], ["O", 0.4586, 0.5778, 0.7874], ["O", 0.6705, 0.3311, 0.9619], ["O", 0.2156, 0.9163, 0.8449], ["O", 0.3676, 0.9745, 0.7427], ["O", 0.6955, 0.9483, 0.793], ["In", 0.17, 0.2949, 0.7107], ["Y", 0.3709, 0.0316, 0.8785], ["In", 0.2065, 0.7157, 0.6503], ["O", 0.9999, 0.5124, 0.6256], ["In", 0.8761, 0.9985, 0.8153], ["O", 0.1861, 0.587, 0.8511], ["O", 0.0103, 0.0176, 0.6253], ["O", 0.6904, 0.84, 0.6244], ["O", 0.643, 0.507, 0.8506], ["O", 0.0055, 0.1811, 0.9145], ["In", 0.8232, 0.4949, 0.6503], ["In", 0.0439, 0.5376, 0.7054], ["In", 0.8064, 0.4854, 0.7665], ["O", 0.0596, 0.2747, 0.8616], ["O", 0.8648, 0.8847, 0.7419], ["O", 0.8294, 0.1619, 0.9606], ["O", 0.3333, 0.1802, 0.9611], ["O", 0.3243, 0.253, 0.7962], ["O", 0.3572, 0.6678, 0.9608], ["O", 0.4865, 0.9878, 0.9611], ["In", 0.5536, 0.1369, 0.7526], ["O", 0.2929, 0.8372, 0.9027], ["O", 0.8341, 0.7944, 0.8276], ["In", 0.3131, 0.8101, 0.9438], ["In", 0.6669, 0.6743, 0.65], ["In", 0.1929, 0.1792, 0.649], ["O", 0.9603, 0.6411, 0.8542], ["O", 0.3538, 0.4127, 0.912], ["O", 0.0029, 0.1358, 0.7821]]}, "structure_after_r2scan": {"lattice_angstrom": [[9.567, 5.524, 0.0], [-9.567, 5.524, 0.0], [0.0, 0.0, 47.865]], "sites_fractional": [["Ga", 0.0006, 0.5036, 0.5862], ["Ga", 0.1678, 0.8352, 0.585], ["Ga", 0.9993, 0.0027, 0.5856], ["Ga", 0.1686, 0.3349, 0.5859], ["Ga", 0.3334, 0.6676, 0.5862], ["Ga", 0.336, 0.1663, 0.5862], ["Ga", 0.5003, 0.5, 0.5871], ["Ga", 0.6664, 0.8335, 0.5862], ["Ga", 0.5002, 0.9953, 0.5861], ["Ga", 0.6661, 0.3313, 0.5877], ["Ga", 0.832, 0.6663, 0.5859], ["Ga", 0.8329, 0.1679, 0.5864], ["N", 0.1667, 0.6677, 0.5725], ["N", 0.3345, 0.0004, 0.5722], ["N", 0.1685, 0.1681, 0.5732], ["N", 0.3341, 0.5002, 0.573], ["N", 0.5002, 0.83, 0.5722], ["N", 0.5019, 0.3346, 0.5733], ["N", 0.6664, 0.6661, 0.573], ["N", 0.8332, 0.0018, 0.5727], ["N", 0.6672, 0.1671, 0.573], ["N", 0.8319, 0.4993, 0.5734], ["N", 0.9984, 0.8346, 0.573], ["N", 0.0019, 0.3362, 0.5734], ["Ga", 0.1669, 0.6667, 0.5319], ["Ga", 0.334, 0.0004, 0.5319], ["Ga", 0.1673, 0.167, 0.5321], ["Ga", 0.3339, 0.5003, 0.5322], ["Ga", 0.5001, 0.833, 0.5319], ["Ga", 0.5008, 0.3339, 0.5325], ["Ga", 0.6664, 0.6665, 0.5323], ["Ga", 0.833, 0.0003, 0.532], ["Ga", 0.6667, 0.167, 0.5324], ["Ga", 0.8327, 0.4994, 0.5324], ["Ga", 0.9996, 0.8334, 0.532], ["Ga", 0.0002, 0.3337, 0.5323], ["N", 0.0, 0.5, 0.5185], ["N", 0.1667, 0.8333, 0.5185], ["N", 0.0, 0.0, 0.5185], ["N", 0.1667, 0.3333, 0.5185], ["N", 0.3333, 0.6667, 0.5185], ["N", 0.3333, 0.1667, 0.5185], ["N", 0.5, 0.5, 0.5185], ["N", 0.6667, 0.8333, 0.5185], ["N", 0.5, 0.0, 0.5185], ["N", 0.6667, 0.3333, 0.5185], ["N", 0.8333, 0.6667, 0.5185], ["N", 0.8333, 0.1667, 0.5185], ["Ga", 0.0, 0.5, 0.4777], ["Ga", 0.1667, 0.8333, 0.4777], ["Ga", 0.0, 0.0, 0.4777], ["Ga", 0.1667, 0.3333, 0.4777], ["Ga", 0.3333, 0.6667, 0.4777], ["Ga", 0.3333, 0.1667, 0.4777], ["Ga", 0.5, 0.5, 0.4777], ["Ga", 0.6667, 0.8333, 0.4777], ["Ga", 0.5, 0.0, 0.4777], ["Ga", 0.6667, 0.3333, 0.4777], ["Ga", 0.8333, 0.6667, 0.4777], ["Ga", 0.8333, 0.1667, 0.4777], ["N", 0.1667, 0.6667, 0.4643], ["N", 0.3333, 1.0, 0.4643], ["N", 0.1667, 0.1667, 0.4643], ["N", 0.3333, 0.5, 0.4643], ["N", 0.5, 0.8333, 0.4643], ["N", 0.5, 0.3333, 0.4643], ["N", 0.6667, 0.6667, 0.4643], ["N", 0.8333, 1.0, 0.4643], ["N", 0.6667, 0.1667, 0.4643], ["N", 0.8333, 0.5, 0.4643], ["N", 0.0, 0.8333, 0.4643], ["N", 1.0, 0.3333, 0.4643], ["Ga", 0.1667, 0.6667, 0.4234], ["Ga", 0.3333, 1.0, 0.4234], ["Ga", 0.1667, 0.1667, 0.4234], ["Ga", 0.3333, 0.5, 0.4234], ["Ga", 0.5, 0.8333, 0.4234], ["Ga", 0.5, 0.3333, 0.4234], ["Ga", 0.6667, 0.6667, 0.4234], ["Ga", 0.8333, 1.0, 0.4234], ["Ga", 0.6667, 0.1667, 0.4234], ["Ga", 0.8333, 0.5, 0.4234], ["Ga", 0.0, 0.8333, 0.4234], ["Ga", 1.0, 0.3333, 0.4234], ["N", 0.0, 0.5, 0.41], ["N", 0.1667, 0.8333, 0.41], ["N", 0.0, 0.0, 0.41], ["N", 0.1667, 0.3333, 0.41], ["N", 0.3333, 0.6667, 0.41], ["N", 0.3333, 0.1667, 0.41], ["N", 0.5, 0.5, 0.41], ["N", 0.6667, 0.8333, 0.41], ["N", 0.5, 0.0, 0.41], ["N", 0.6667, 0.3333, 0.41], ["N", 0.8333, 0.6667, 0.41], ["N", 0.8333, 0.1667, 0.41], ["Ga", 0.0, 0.5, 0.3691], ["Ga", 0.1667, 0.8333, 0.3691], ["Ga", 0.0, 0.0, 0.3691], ["Ga", 0.1667, 0.3333, 0.3691], ["Ga", 0.3333, 0.6667, 0.3691], ["Ga", 0.3333, 0.1667, 0.3691], ["Ga", 0.5, 0.5, 0.3691], ["Ga", 0.6667, 0.8333, 0.3691], ["Ga", 0.5, 0.0, 0.3691], ["Ga", 0.6667, 0.3333, 0.3691], ["Ga", 0.8333, 0.6667, 0.3691], ["Ga", 0.8333, 0.1667, 0.3691], ["N", 0.1667, 0.6667, 0.3558], ["N", 0.3333, 1.0, 0.3558], ["N", 0.1667, 0.1667, 0.3558], ["N", 0.3333, 0.5, 0.3558], ["N", 0.5, 0.8333, 0.3558], ["N", 0.5, 0.3333, 0.3558], ["N", 0.6667, 0.6667, 0.3558], ["N", 0.8333, 1.0, 0.3558], ["N", 0.6667, 0.1667, 0.3558], ["N", 0.8333, 0.5, 0.3558], ["N", 0.0, 0.8333, 0.3558], ["N", 1.0, 0.3333, 0.3558], ["H", 0.3333, 1.0, 0.3345], ["H", 0.1667, 0.1667, 0.3345], ["H", 0.3333, 0.5, 0.3345], ["H", 0.5, 0.8333, 0.3345], ["H", 0.6667, 0.6667, 0.3345], ["H", 0.6667, 0.1667, 0.3345], ["H", 0.8333, 0.5, 0.3345], ["H", 0.0, 0.8333, 0.3345], ["H", 1.0, 0.3333, 0.3345], ["Ga", 0.9976, 0.4999, 0.0002], ["Ga", 0.1631, 0.8328, 0.001], ["Ga", 0.0004, 0.0012, 0.9996], ["Ga", 0.1648, 0.3326, 0.0001], ["Ga", 0.3351, 0.6631, 0.9997], ["Ga", 0.3309, 0.1657, 0.9998], ["Ga", 0.4999, 0.4976, 0.002], ["Ga", 0.6662, 0.8317, 0.9978], ["Ga", 0.4963, 0.996, 0.9999], ["Ga", 0.667, 0.3324, 0.0012], ["Ga", 0.8297, 0.6645, 0.0001], ["Ga", 0.8324, 0.1654, 0.9993], ["N", 0.168, 0.6664, 0.0127], ["N", 0.3315, 0.9996, 0.0133], ["N", 0.1653, 0.166, 0.0134], ["N", 0.3318, 0.4976, 0.0137], ["N", 0.5009, 0.8317, 0.0129], ["N", 0.4991, 0.3296, 0.0139], ["N", 0.6659, 0.6677, 0.0136], ["N", 0.8324, 0.9984, 0.0123], ["N", 0.6647, 0.1634, 0.0129], ["N", 0.8318, 0.4996, 0.0139], ["N", 0.9971, 0.8334, 0.0133], ["N", 0.9977, 0.3325, 0.0133], ["Ga", 0.1672, 0.6665, 0.0539], ["Ga", 0.3336, 0.0004, 0.0541], ["Ga", 0.1665, 0.1666, 0.0541], ["Ga", 0.3328, 0.4998, 0.0544], ["Ga", 0.5007, 0.8332, 0.0538], ["Ga", 0.4997, 0.3325, 0.0545], ["Ga", 0.6671, 0.6678, 0.0541], ["Ga", 0.8329, 0.9994, 0.0536], ["Ga", 0.6665, 0.166, 0.054], ["Ga", 0.8333, 0.5003, 0.0545], ["Ga", 0.9994, 0.8335, 0.0542], ["Ga", 0.9995, 0.3331, 0.054], ["N", 0.0, 0.5, 0.0676], ["N", 0.1667, 0.8333, 0.0676], ["N", 0.0, 0.0, 0.0676], ["N", 0.1667, 0.3333, 0.0676], ["N", 0.3333, 0.6667, 0.0676], ["N", 0.3333, 0.1667, 0.0676], ["N", 0.5, 0.5, 0.0676], ["N", 0.6667, 0.8333, 0.0676], ["N", 0.5, 0.0, 0.0676], ["N", 0.6667, 0.3333, 0.0676], ["N", 0.8333, 0.6667, 0.0676], ["N", 0.8333, 0.1667, 0.0676], ["Ga", 0.0, 0.5, 0.1085], ["Ga", 0.1667, 0.8333, 0.1085], ["Ga", 0.0, 0.0, 0.1085], ["Ga", 0.1667, 0.3333, 0.1085], ["Ga", 0.3333, 0.6667, 0.1085], ["Ga", 0.3333, 0.1667, 0.1085], ["Ga", 0.5, 0.5, 0.1085], ["Ga", 0.6667, 0.8333, 0.1085], ["Ga", 0.5, 0.0, 0.1085], ["Ga", 0.6667, 0.3333, 0.1085], ["Ga", 0.8333, 0.6667, 0.1085], ["Ga", 0.8333, 0.1667, 0.1085], ["N", 0.1667, 0.6667, 0.1219], ["N", 0.3333, 1.0, 0.1219], ["N", 0.1667, 0.1667, 0.1219], ["N", 0.3333, 0.5, 0.1219], ["N", 0.5, 0.8333, 0.1219], ["N", 0.5, 0.3333, 0.1219], ["N", 0.6667, 0.6667, 0.1219], ["N", 0.8333, 1.0, 0.1219], ["N", 0.6667, 0.1667, 0.1219], ["N", 0.8333, 0.5, 0.1219], ["N", 0.0, 0.8333, 0.1219], ["N", 1.0, 0.3333, 0.1219], ["Ga", 0.1667, 0.6667, 0.1628], ["Ga", 0.3333, 1.0, 0.1628], ["Ga", 0.1667, 0.1667, 0.1628], ["Ga", 0.3333, 0.5, 0.1628], ["Ga", 0.5, 0.8333, 0.1628], ["Ga", 0.5, 0.3333, 0.1628], ["Ga", 0.6667, 0.6667, 0.1628], ["Ga", 0.8333, 1.0, 0.1628], ["Ga", 0.6667, 0.1667, 0.1628], ["Ga", 0.8333, 0.5, 0.1628], ["Ga", 0.0, 0.8333, 0.1628], ["Ga", 1.0, 0.3333, 0.1628], ["N", 0.0, 0.5, 0.1762], ["N", 0.1667, 0.8333, 0.1762], ["N", 0.0, 0.0, 0.1762], ["N", 0.1667, 0.3333, 0.1762], ["N", 0.3333, 0.6667, 0.1762], ["N", 0.3333, 0.1667, 0.1762], ["N", 0.5, 0.5, 0.1762], ["N", 0.6667, 0.8333, 0.1762], ["N", 0.5, 0.0, 0.1762], ["N", 0.6667, 0.3333, 0.1762], ["N", 0.8333, 0.6667, 0.1762], ["N", 0.8333, 0.1667, 0.1762], ["Ga", 0.0, 0.5, 0.217], ["Ga", 0.1667, 0.8333, 0.217], ["Ga", 0.0, 0.0, 0.217], ["Ga", 0.1667, 0.3333, 0.217], ["Ga", 0.3333, 0.6667, 0.217], ["Ga", 0.3333, 0.1667, 0.217], ["Ga", 0.5, 0.5, 0.217], ["Ga", 0.6667, 0.8333, 0.217], ["Ga", 0.5, 0.0, 0.217], ["Ga", 0.6667, 0.3333, 0.217], ["Ga", 0.8333, 0.6667, 0.217], ["Ga", 0.8333, 0.1667, 0.217], ["N", 0.1667, 0.6667, 0.2304], ["N", 0.3333, 1.0, 0.2304], ["N", 0.1667, 0.1667, 0.2304], ["N", 0.3333, 0.5, 0.2304], ["N", 0.5, 0.8333, 0.2304], ["N", 0.5, 0.3333, 0.2304], ["N", 0.6667, 0.6667, 0.2304], ["N", 0.8333, 1.0, 0.2304], ["N", 0.6667, 0.1667, 0.2304], ["N", 0.8333, 0.5, 0.2304], ["N", 0.0, 0.8333, 0.2304], ["N", 1.0, 0.3333, 0.2304], ["H", 0.3333, 1.0, 0.2517], ["H", 0.1667, 0.1667, 0.2517], ["H", 0.3333, 0.5, 0.2517], ["H", 0.5, 0.8333, 0.2517], ["H", 0.6667, 0.6667, 0.2517], ["H", 0.6667, 0.1667, 0.2517], ["H", 0.8333, 0.5, 0.2517], ["H", 0.0, 0.8333, 0.2517], ["H", 1.0, 0.3333, 0.2517], ["Y", 0.505, 0.6335, 0.9345], ["In", 0.4454, 0.3896, 0.7667], ["O", 0.8117, 0.0207, 0.8556], ["Y", 0.497, 0.1301, 0.6479], ["O", 0.5204, 0.9866, 0.8551], ["O", 0.8516, 0.1749, 0.6248], ["In", 0.4965, 0.8413, 0.6883], ["In", 0.2714, 0.0025, 0.7056], ["O", 0.4369, 0.2038, 0.8478], ["O", 0.9848, 0.4954, 0.962], ["O", 0.6965, 0.0265, 0.9056], ["O", 0.0834, 0.8529, 0.729], ["O", 0.678, 0.0214, 0.6765], ["Y", 0.1815, 0.774, 0.7613], ["In", 0.111, 0.6656, 0.8832], ["O", 0.836, 0.6625, 0.9619], ["In", 0.0047, 0.3459, 0.647], ["Y", 0.7825, 0.6611, 0.8818], ["O", 0.1313, 0.9242, 0.7878], ["O", 0.6003, 0.7072, 0.8929], ["O", 0.3285, 0.7723, 0.7951], ["In", 0.8286, 0.4988, 0.9366], ["In", 0.0163, 0.323, 0.7671], ["O", 0.2163, 0.1481, 0.7287], ["O", 0.1591, 0.8365, 0.9622], ["O", 0.0025, 0.6722, 0.6748], ["O", 0.1441, 0.5246, 0.9091], ["O", 0.6692, 0.8253, 0.9586], ["O", 0.96, 0.6693, 0.9101], ["O", 0.6504, 0.4781, 0.7941], ["O", 0.1271, 0.425, 0.8042], ["O", 0.0068, 0.0052, 0.9597], ["O", 0.7114, 0.1097, 0.7386], ["O", 0.1662, 0.5186, 0.6731], ["In", 0.0176, 0.7865, 0.8222], ["O", 0.3372, 0.431, 0.8468], ["In", 0.8244, 0.0041, 0.6488], ["O", 0.4981, 0.9812, 0.6233], ["O", 0.1506, 0.0055, 0.6729], ["O", 0.4989, 0.5103, 0.6257], ["In", 0.2169, 0.4445, 0.8796], ["O", 0.838, 0.8376, 0.6721], ["In", 0.994, 0.827, 0.9395], ["O", 0.1743, 0.3353, 0.626], ["Y", 0.8768, 0.7338, 0.709], ["O", 0.1549, 0.8297, 0.6233], ["O", 0.9935, 0.1838, 0.6765], ["Y", 0.6424, 0.1475, 0.9345], ["In", 0.0638, 0.0071, 0.7553], ["O", 0.5266, 0.7447, 0.8346], ["O", 0.5038, 0.1077, 0.7977], ["O", 0.8653, 0.3687, 0.678], ["O", 0.6934, 0.5349, 0.6795], ["O", 0.0797, 0.0653, 0.8318], ["In", 0.2952, 0.0674, 0.8143], ["O", 0.8081, 0.3221, 0.8464], ["O", 0.993, 0.6278, 0.7936], ["In", 0.9827, 0.4794, 0.8246], ["In", 0.5017, 0.3353, 0.9405], ["In", 0.8275, 0.9923, 0.9355], ["O", 0.474, 0.1807, 0.693], ["O", 0.9914, 0.3237, 0.7241], ["In", 0.0058, 0.8432, 0.647], ["O", 0.8369, 0.329, 0.9127], ["O", 0.6513, 0.4953, 0.9119], ["In", 0.185, 0.1957, 0.935], ["In", 0.5119, 0.9268, 0.8133], ["O", 0.1969, 0.6219, 0.7351], ["In", 0.8141, 0.1877, 0.7005], ["In", 0.7022, 0.9233, 0.7505], ["In", 0.3403, 0.5135, 0.6501], ["O", 0.5899, 0.3304, 0.7464], ["O", 0.898, 0.8806, 0.9059], ["In", 0.5153, 0.3816, 0.7008], ["O", 0.6647, 0.3234, 0.6267], ["In", 0.3234, 0.6052, 0.8177], ["O", 0.346, 0.1669, 0.6247], ["In", 0.844, 0.2111, 0.8769], ["In", 0.6184, 0.6262, 0.8176], ["In", 0.0138, 0.3565, 0.9377], ["In", 0.6101, 0.8734, 0.8718], ["In", 0.3736, 0.5994, 0.7432], ["O", 0.335, 0.8742, 0.6781], ["O", 0.3152, 0.3442, 0.6786], ["O", 0.8975, 0.5662, 0.7308], ["O", 0.8305, 0.6639, 0.6256], ["Y", 0.463, 0.3667, 0.8776], ["O", 0.8493, 0.3419, 0.7872], ["O", 0.2295, 0.3856, 0.7504], ["O", 0.5085, 0.4947, 0.9641], ["O", 0.4993, 0.6676, 0.675], ["Y", 0.0276, 0.0599, 0.8766], ["O", 0.5074, 0.2022, 0.9081], ["In", 0.174, 0.2751, 0.8201], ["O", 0.314, 0.6527, 0.6243], ["O", 0.5004, 0.5107, 0.7305], ["Y", 0.6328, 0.3104, 0.8243], ["O", 0.1551, 0.3282, 0.9619], ["O", 0.5157, 0.8009, 0.7309], ["O", 0.224, 0.116, 0.8968], ["O", 0.4529, 0.5749, 0.787], ["O", 0.667, 0.3287, 0.9618], ["O", 0.2041, 0.9088, 0.8458], ["O", 0.3568, 0.9656, 0.7424], ["O", 0.6878, 0.9473, 0.7928], ["In", 0.1603, 0.2842, 0.7101], ["Y", 0.3638, 0.0265, 0.879], ["In", 0.1969, 0.7083, 0.6498], ["O", 0.9957, 0.5084, 0.6254], ["In", 0.8688, 0.995, 0.8149], ["O", 0.178, 0.581, 0.8507], ["O", 0.006, 0.0141, 0.625], ["O", 0.6854, 0.8369, 0.6242], ["O", 0.636, 0.5024, 0.8505], ["O", 0.9996, 0.1771, 0.914], ["In", 0.8184, 0.4919, 0.6499], ["In", 0.0343, 0.5295, 0.7053], ["In", 0.7989, 0.4776, 0.7666], ["O", 0.0508, 0.2695, 0.8608], ["O", 0.8524, 0.8746, 0.7418], ["O", 0.8257, 0.1593, 0.9604], ["O", 0.3285, 0.178, 0.9611], ["O", 0.3195, 0.2488, 0.7962], ["O", 0.3527, 0.6655, 0.9606], ["O", 0.4834, 0.9857, 0.9611], ["In", 0.5425, 0.1281, 0.7523], ["O", 0.2897, 0.831, 0.9024], ["O", 0.8269, 0.7904, 0.8264], ["In", 0.3097, 0.8089, 0.9438], ["In", 0.6602, 0.6701, 0.6496], ["In", 0.1914, 0.174, 0.6481], ["O", 0.9506, 0.6325, 0.8541], ["O", 0.3467, 0.4068, 0.9117], ["O", 0.9952, 0.1295, 0.7814]]}, "definitions": "The barrier for holes is the channel's valence edge less the insulator's, and that for electrons is the insulator's conduction edge less the channel's. By our own rule, the glass's valence edge passes over one filled level for every 20 anions, which in oxides usually puts it 0.2 to 0.7 eV under the highest, and with nitrogen can put it further. Its conduction edge passes over up to as many empty levels that are spread over fewer than ten atoms.", "run_times": ["r²SCAN and HSE06 on the channel's crystal (4 atoms): 11 s on 16 vCPUs (Intel Xeon).", "melt, quench and vibrations of the glass with PET-MAD, 6 runs (115 atoms): 1,136 to 2,572 s each on 4 vCPUs (AMD EPYC, Intel Xeon).", "r²SCAN relaxation of the glass in the DFT code, 6 runs (115 atoms): 101 to 477 s each on 16 vCPUs (AMD EPYC, Intel Xeon).", "levels of the glass in the DFT code, once with HSE06 and twice with dielectric-dependent PBE0, 6 runs (115 atoms): 324 to 679 s each on 16 vCPUs (AMD EPYC, Intel Xeon).", "melt and quench of the insulator on the channel with PET-MAD, 10 runs (302 atoms): 774 to 1,730 s each on 16 vCPUs (AMD EPYC, Intel Xeon).", "r²SCAN relaxation of the stack in the DFT code, 10 runs (392 atoms): 399 to 1,588 s each on 16 vCPUs (AMD EPYC, Intel Xeon)."]}